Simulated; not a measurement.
{"formula": "Sr2LaF7", "space_group": "P3m1", "property": "second-order optical susceptibility", "method": {"name": "r²SCAN perturbation theory to third order, for the electrons at low frequency with the ions held", "program": "The DFT code, with our own scripts for the figures over directions", "known_error": "In our tests on 17 crystals with gaps over 1.5 eV in r²SCAN, a main entry was typically 15% from the one measured with infrared light and at worst 3 times it, in NaNO₂, and small entries were far rougher."}, "notes": ["The response has local fields but no excitons, and keeps r²SCAN's own gap, which is about 6.4 eV on its k-mesh, though a mesh can miss the band edges.", "d is half of χ⁽²⁾, in Voigt's notation with x along a and z along c. Symmetry, and Kleinman's at low frequency, gives the entries that aren't listed, and all change sign in the inverted crystal.", "A powder's d is Kurtz and Perry's root mean square over orientations, which ignores phase matching. The largest d is a size, without its sign.", "Miller's ratio is the powder's d over the cube of the mean linear susceptibility.", "The remaining notes are on the crystal's structure and ground state.", "The gap of a halide in r²SCAN is typically 25 to 35% too narrow, by our tests."], "structure": {"cell": {"a": 4.104, "c": 10.17}, "sites": [["Sr", "1a", 0, 0, 0], ["Sr", "1b", "1/3", "2/3", 0.3318], ["La", "1c", "2/3", "1/3", 0.6493], ["F", "1a", 0, 0, 0.2393], ["F", "1a", 0, 0, 0.5213], ["F", "1a", 0, 0, 0.7627], ["F", "1b", "1/3", "2/3", 0.0791], ["F", "1b", "1/3", "2/3", 0.6272], ["F", "1c", "2/3", "1/3", 0.4062], ["F", "1c", "2/3", "1/3", 0.901]], "relaxed_in": "r²SCAN", "starting_structure": "a calculated one from the Alexandria database"}, "values": {"powder_d_pm_per_V": 0.27, "largest_d_with_pump_and_harmonic_polarised_alike_pm_per_V": 0.39, "light_polarised_for_that_d": "at θ = 74° from z and φ = 30° from x", "d_pm_per_V": {"d22": 0.35, "d31": -0.11, "d33": -0.08}, "refractive_indices_for_light_polarised": {"across c": 1.563, "along c": 1.542}, "miller_ratio_pm_per_V": 0.093}, "ground_state": {"method": "r²SCAN", "program": "dft", "energy_above_hull_meV_per_atom": 46, "magnetic_order": "none"}, "run_times": {"this_property": ["r²SCAN DFPT Raman tensors and χ⁽²⁾ with their ground state (10 atoms, 32 k-points, 50-point k-mesh for the density and further k-points of its own for the field's response): 14 s on 16 vCPUs (AMD EPYC)."]}}